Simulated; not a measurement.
{"formula": "Ca6Ag3Si5", "space_group": "Cm", "property": "relaxed structure and formation energy", "method": {"name": "r²SCAN", "program": "dft", "known_error": "On alloys and other crystals with few anions or none in our tests, it missed measured formation enthalpies by 0.05 eV per atom and volumes by 1.5% on average. Its competing phases and elements may have used one too. Put on one zero, their energies agreed within 0.13 meV per atom in nine of ten, but about one magnetic run in fifty ended in another state."}, "notes": ["A learned potential took the relaxation's first steps, and DFT finished it. No distortion of lower symmetry was looked for, except any that an order of spins or orbitals brings, so the crystal may be unstable against one.", "The hull is built from a list of measured and predicted phases of these elements, in the same method. Most of those were relaxed by a learned potential and then loosely by DFT, which in a few left the potential's cell as it was.", "In our tests the cohesive energies of 22 transition metals missed by 0.4 eV per atom on average, and a compound carries its elements' errors in proportion.", "The states at the Fermi level are averaged over about 0.1 eV.", "A label such as Ca1 counts that element's sites, in the structure's order.", "The formation energy is relative to fcc Ca, fcc Ag and diamond Si.", "Our list of phases has no other structure of this formula, so none was compared."], "values": {"formation_energy_eV_per_atom": -0.503, "energy_above_hull_meV_per_atom": 3, "cohesive_energy_eV_per_atom": 3.68, "band_gap_eV": 0.0, "states_at_fermi_level_per_eV_per_atom": 0.38, "unenhanced_sommerfeld_coefficient_mJ_per_K2_per_mol_of_atoms": 0.9, "density_g_per_cm3": 3.63, "volume_Å3_per_atom": 23.03, "magnetic_order": "none", "dimensions_of_bonding": 3, "is_polar": true, "nearest_neighbours_Å": {"Si–Si": 2.42, "Ag–Si": 2.56, "Ca–Ag": 3.05, "Ca–Si": 3.06}, "neighbours": {"Ca1 and Ca4": "7 Si at 3.07 to 3.20 Å and 6 Ca at 3.59 to 3.85 Å", "Ca2": "7 Ag at 3.05 to 3.55 Å, 4 Si (2 at 3.14 and 2 at 3.18 Å) and 4 Ca (1 at 3.63, 1 at 3.76 and 2 at 3.91 Å)", "Ca3": "6 Ag at 3.11 to 3.36 Å, 5 Si (2 at 3.14, 1 at 3.28 and 2 at 3.37 Å) and 4 Ca (1 at 3.60, 1 at 3.76 and 2 at 3.87 Å)", "Ca5": "6 Si at 3.06 to 3.18 Å, 2 Ag at 3.20 Å and 6 Ca at 3.59 to 3.87 Å", "Ca6": "5 Si (2 at 3.12 and 3 at 3.17 Å), 3 Ag (1 at 3.16 and 2 at 3.29 Å) and 7 Ca at 3.59 to 3.98 Å", "Ag1": "2 Si at 2.61 and 2.68 Å, 2 Ag at 2.78 Å and 6 Ca at 3.05 to 3.36 Å", "Ag2": "1 Si at 2.56 Å, 3 Ag (2 at 2.78 and 1 at 2.99 Å) and 6 Ca at 3.11 to 3.55 Å", "Ag3": "3 Si (2 at 2.58 and 1 at 2.65 Å), 1 Ag at 2.99 Å and 6 Ca at 3.15 to 3.28 Å", "Si1": "4 Ag (1 at 2.56, 2 at 2.58 and 1 at 2.68 Å) and 6 Ca at 3.06 to 3.37 Å", "Si2 and Si5": "2 Si at 2.42 to 2.43 Å (108 to 109° apart) and 7 Ca at 3.11 to 3.20 Å", "Si3 and Si4": "1 Si at 2.42 to 2.43 Å, 1 Ag at 2.61 to 2.65 Å (Si–Si–Ag 109 to 114°) and 7 Ca at 3.07 to 3.18 Å"}, "lowest_mixture_of_other_formulas": [{"formula": "Ca3AgSi3", "space_group": "C2/m", "share_of_atoms": 0.5, "formation_energy_eV_per_atom": -0.544, "structure_is_by_analogy": true}, {"formula": "CaSi", "space_group": "Cmcm", "share_of_atoms": 0.286, "formation_energy_eV_per_atom": -0.609, "structure_is_from": "the Materials Project"}, {"formula": "CaAg2", "space_group": "Imma", "share_of_atoms": 0.214, "formation_energy_eV_per_atom": -0.28, "structure_is_from": "the Materials Project"}], "energy_above_that_mixture_meV_per_atom": 3}, "structure": {"cell": {"a": 10.781, "b": 4.512, "c": 14.146, "beta": 110.39}, "sites": [["Ca", "2a", 0, 0, 0], ["Ca", "2a", 0.0672, 0, 0.5429], ["Ca", "2a", 0.1394, 0, 0.3016], ["Ca", "2a", 0.209, 0, 0.8484], ["Ca", "2a", 0.3464, 0, 0.1495], ["Ca", "2a", 0.8632, 0, 0.6995], ["Ag", "2a", 0.3718, 0, 0.5327], ["Ag", "2a", 0.7165, 0, 0.4635], ["Ag", "2a", 0.8524, 0, 0.3117], ["Si", "2a", 0.4641, 0, 0.3799], ["Si", "2a", 0.5071, 0, 0.8506], ["Si", "2a", 0.5708, 0, 0.7028], ["Si", "2a", 0.6372, 0, 0.1469], ["Si", "2a", 0.704, 0, 0.9998]], "relaxed_in": "r²SCAN", "before_relaxation": {"source": "a guess, made by putting other elements into another crystal's structure, and relaxing or resizing it with learned potentials", "space_group": "Cm", "cell": {"a": 10.779, "b": 4.502, "c": 14.251, "beta": 109.68}, "sites": [["Ca", "2a", 0, 0, 0], ["Ca", "2a", 0.0652, 0, 0.5425], ["Ca", "2a", 0.1386, 0, 0.3006], ["Ca", "2a", 0.2084, 0, 0.8485], ["Ca", "2a", 0.3421, 0, 0.1475], ["Ca", "2a", 0.8663, 0, 0.7007], ["Ag", "2a", 0.3729, 0, 0.5344], ["Ag", "2a", 0.7107, 0, 0.4632], ["Ag", "2a", 0.8517, 0, 0.3099], ["Si", "2a", 0.46, 0, 0.3782], ["Si", "2a", 0.5052, 0, 0.8511], ["Si", "2a", 0.5711, 0, 0.7041], ["Si", "2a", 0.6353, 0, 0.1445], ["Si", "2a", 0.7025, 0, 0.9977]]}}, "notes_on_the_results": {"notes": ["The relaxed crystal is itself among the listed phases, one built by analogy with a form of Ca₆Ag₃Ge₅.", "No moments survive from a start with parallel spins."]}, "run_times": {"relaxation_and_ground_state": ["The learned potential PET-MAD, first guess at the structure, which DFT may not use (14 atoms): 15 s on 4 vCPUs (AMD EPYC).", "r²SCAN single point, 2 runs (14 atoms): 28 s (120 k-points, light settings) and 33 s (36 k-points, spin-polarised) on 4 vCPUs (AMD EPYC).", "r²SCAN single point, 2 runs (14 atoms): 17 s (288 k-points) and 17 s (120 k-points, spin-polarised, light settings) on 16 vCPUs.", "r²SCAN relaxation (14 atoms, 144 k-points, 5 steps): 31 s on 16 vCPUs (AMD EPYC).", "r²SCAN single point with band energies (14 atoms, 144 k-points, bands at 232 k-points): 39 s on 16 vCPUs (AMD EPYC).", "Together these used 33 vCPU-minutes."]}}